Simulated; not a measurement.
{"formula": "Zr2CuSb3", "space_group": "P-4m2", "property": "surface energy and work function", "of": {"face": "(1 0 0)", "termination": "half a plane of ZrCuSb, with ZrSb2 at 1.96 Å beneath it as cut"}, "method": {"name": "r²SCAN on a slab", "program": "dft"}, "notes": ["The cut leaves half of one plane on each side, and a face that ends in a whole plane can have very different values.", "The cut breaks 14.7 Zr–Sb (2.94 to 3.00 Å), 5.9 Cu–Sb (2.78 Å) and 5.9 Zr–Cu (3.00 Å) bonds per nm², for the two new faces together.", "The slab is bare and stoichiometric. A learned potential (PET-OMat) chose its cut and starting positions, from which r²SCAN relaxed it, with its middle held.", "The values leave out spin–orbit coupling."], "caution": "Some of these results are doubtful; see the notes after them.", "values": {"surface_energy_J_per_m2": null, "work_function_eV": null}, "structure": {"cell": {"a": 3.926, "c": 8.633}, "sites": [["Zr", "2g", 0, 0.5, 0.2634], ["Cu", "1a", 0, 0, 0], ["Sb", "1b", 0.5, 0.5, 0], ["Sb", "2g", 0, 0.5, 0.623]], "relaxed_in": "r²SCAN", "starting_structure": "a measured one from the Crystallography Open Database", "slab": {"atoms": 48, "thickness_A": 15.7, "surface_cell": {"a": 7.85, "b": 9.48, "gamma": 65.5}}}, "ground_state": {"method": "r²SCAN", "program": "dft", "energy_above_hull_meV_per_atom": 65, "magnetic_order": "none"}, "notes_on_the_results": {"notes": ["More than 3.5 Å below the face, neighbouring atoms move 0.7 Å against each other as the slab relaxes, so it may no longer be a piece of this crystal. So its figures are unreliable, and none is given as a value."], "on_the_method": {"known_error": "None applies, since it gives no value."}}, "run_times": {"this_property": ["The learned potential PET-OMat, first guess at the structure, which DFT may not use (6 atoms): 12 s on 4 vCPUs (AMD EPYC).", "The learned potential PET-OMat, screening and relaxations of candidate slabs, 3 runs (at most 112 atoms): from 70 s (1 face) to 4.0 min (12 faces) on 16 vCPUs (AMD EPYC), summing to 6.3 min.", "r²SCAN relaxation in a fixed cell, 6 runs (cell with vacuum): from 20 s (12 atoms, 100 k-points, 4 steps) to 5.5 min (48 atoms, 20 k-points, 9 steps) on 16 vCPUs (AMD EPYC), summing to 16 min.", "r²SCAN single point, 4 runs: from 24 s (12 atoms, 196 k-points, cell with vacuum) to 64 s (6 atoms, 1,596 k-points) on 4 vCPUs (AMD EPYC), summing to 2.5 min.", "r²SCAN single point, 7 runs: from 50 s (12 atoms, 714 k-points) to 3.9 min (48 atoms, 42 k-points, cell with vacuum) on 16 vCPUs (AMD EPYC), summing to 15 min.", "Together these used 10 vCPU-hours.", "These runs were for 6 cuts of its faces together."]}}